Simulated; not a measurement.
{"material": "Cu(001) on Pt₂Si(101) (ThH₂ structure)", "family": "metal films on silicides and a germanide", "design": {"metal": "Cu(001)", "substrate": "Pt2Si(101)"}, "interface": "Cu(001) on Pt₂Si(101) (ThH₂ structure)", "metal_structure": "fcc", "model": "A clean film on a clean face, at 0 K. It is strained to a common cell with at least six of its atoms to a layer, and never to a smaller one or a multiple of that, even where the two lattices match, so it usually meets the face at many different sites. The work of adhesion is the work to part them, or twice the metal's surface energy if that is less. The contact angle follows from it by the Young–Dupré equation.", "method": "r²SCAN+rVV10 with PAW at 450 eV, in the DFT code. The learned potential PET-MAD searched for the face's reconstruction and the film's placing, and DFT relaxed the lowest that it found, with the ceramic's lower half held and the film's outer layers rigid. There is no dipole correction. Each material's crystal and surface energy, and an insulator's band edges, were calculated once beforehand, and aren't among this design's timed runs.", "check_against_measurements": {"summary": "No measurement of wetting was found for these crystals, so the values are unchecked. On insulating oxides and halides, the same method's changes were 0.73 J/m² off, against 0.84 for predicting none.", "properties": {}}, "work_of_adhesion_J_per_m2": 2.92, "work_to_part_J_per_m2": 2.92, "work_to_part_before_sides_relax_J_per_m2": 3.15, "work_to_part_by_PET_MAD_J_per_m2": 2.38, "given_back_as_sides_relax_J_per_m2": {"film": 0.17, "ceramic": 0.06}, "contact_angle_degrees": 64, "metal_surface_energy_J_per_m2": 2.02, "ceramic_surface_energy_mean_of_both_faces_J_per_m2": 1.71, "first_layer_above_highest_ceramic_atom_angstrom": 1.96, "first_layer_to_nearest_ceramic_atom": {"Cu–Pt": {"least_angstrom": 2.4, "mean_angstrom": 2.54, "film_atoms": 15, "film_atoms_near_the_least": 15, "near_means_within_angstrom": 0.35}, "Cu–Si": {"least_angstrom": 2.54, "mean_angstrom": 2.96, "film_atoms": 15, "film_atoms_near_the_least": 6, "near_means_within_angstrom": 0.35}}, "in_the_top_angstrom_of_a_cell_of_the_bare_face": "1 Pt and 1 Si", "area_angstrom2": 98.0, "film_principal_strains": [0.0237, 0.0071], "angle_as_laid_between_film_shortest_in_plane_bond_and_face_shortest_repeat_degrees": 34.2, "k_mesh": [3, 3, 1], "crystals": ["Pt₂Si is indexed in I4/mmm, with a = 3.935 Å, c = 5.933 Å, as DFT relaxed it. It started from the Crystallography Open Database's entry 1539010, which PET-MAD relaxed first."], "structure_relaxed_by_PET_MAD": {"cell_angstrom": [[-7.873, -6.887, 0.0], [2.424, -10.331, 0.0], [0.0, 0.0, 26.225]], "elements": ["Pt", "Pt", "Pt", "Pt", "Pt", "Pt", "Pt", "Si", "Si", "Si", "Si", "Si", "Si", "Si", "Pt", "Pt", "Pt", "Pt", "Pt", "Pt", "Pt", "Pt", "Pt", "Pt", "Pt", "Pt", "Pt", "Pt", "Si", "Si", "Si", "Si", "Si", "Si", "Si", "Pt", "Pt", "Pt", "Pt", "Pt", "Pt", "Pt", "Pt", "Pt", "Pt", "Pt", "Pt", "Pt", "Pt", "Si", "Si", "Si", "Si", "Si", "Si", "Si", "Pt", "Pt", "Pt", "Pt", "Pt", "Pt", "Pt", "Cu", "Cu", "Cu", "Cu", "Cu", "Cu", "Cu", "Cu", "Cu", "Cu", "Cu", "Cu", "Cu", "Cu", "Cu", "Cu", "Cu", "Cu", "Cu", "Cu", "Cu", "Cu", "Cu", "Cu", "Cu", "Cu", "Cu", "Cu", "Cu", "Cu", "Cu", "Cu", "Cu", "Cu", "Cu", "Cu", "Cu", "Cu", "Cu", "Cu", "Cu", "Cu", "Cu", "Cu", "Cu", "Cu", "Cu", "Cu", "Cu", "Cu", "Cu", "Cu", "Cu", "Cu", "Cu", "Cu", "Cu", "Cu", "Cu", "Cu"], "positions_angstrom": [[-4.211, -11.161, 5.5], [-2.308, -7.718, 5.5], [-6.375, -7.718, 5.5], [-0.405, -4.274, 5.5], [-4.472, -4.274, 5.5], [-0.144, -11.161, 5.5], [1.759, -7.718, 5.5], [-6.214, -12.301, 6.004], [-4.311, -8.858, 6.004], [-0.505, -1.97, 6.004], [-2.408, -5.414, 6.004], [-4.051, -15.745, 6.004], [-2.147, -12.301, 6.004], [-0.244, -8.858, 6.004], [-4.113, -13.462, 6.941], [-2.21, -10.019, 6.941], [-6.277, -10.019, 6.941], [-0.307, -6.575, 6.941], [-4.374, -6.575, 6.941], [-2.471, -3.131, 6.941], [1.857, -10.019, 6.941], [-6.147, -12.338, 8.523], [-4.243, -8.895, 8.523], [-0.437, -2.007, 8.523], [-2.34, -5.451, 8.523], [-3.983, -15.782, 8.523], [-2.08, -12.338, 8.523], [-0.176, -8.895, 8.523], [-4.067, -13.487, 9.353], [-2.164, -10.043, 9.353], [-6.231, -10.043, 9.353], [-0.26, -6.599, 9.353], [-4.328, -6.599, 9.353], [-2.424, -3.156, 9.353], [1.903, -10.043, 9.353], [-4.164, -11.175, 10.192], [-2.255, -7.746, 10.2], [-6.323, -7.748, 10.186], [-0.359, -4.301, 10.193], [-4.427, -4.302, 10.202], [-0.117, -11.18, 10.181], [1.796, -7.73, 10.173], [-4.074, -13.483, 11.759], [-2.171, -10.039, 11.818], [-6.226, -10.062, 11.782], [-0.246, -6.6, 11.796], [-4.294, -6.626, 11.784], [-2.41, -3.15, 11.769], [1.899, -10.039, 11.736], [-4.138, -11.2, 12.753], [-2.223, -7.769, 12.781], [-6.293, -7.761, 12.714], [-0.304, -4.29, 12.763], [-4.377, -4.348, 12.752], [-0.101, -11.201, 12.716], [-6.034, -14.64, 12.707], [-6.115, -12.356, 13.41], [-4.28, -8.899, 13.412], [-0.444, -1.955, 13.322], [-2.306, -5.43, 13.341], [-3.993, -15.803, 13.279], [-2.093, -12.392, 13.33], [-0.123, -8.905, 13.365], [-4.216, -12.997, 15.236], [-5.394, -16.489, 15.326], [-4.132, -18.732, 15.236], [-2.957, -20.998, 15.267], [-7.635, -17.668, 15.236], [-6.483, -19.96, 15.552], [-5.381, -22.176, 15.287], [-6.574, -14.223, 15.223], [-9.873, -18.712, 15.669], [-8.752, -21.024, 15.255], [-7.539, -23.385, 15.642], [-6.429, -25.612, 15.594], [-3.072, -15.275, 15.501], [-9.763, -24.425, 15.381], [-8.558, -26.802, 15.523], [-3.794, -11.295, 17.193], [-4.854, -14.709, 17.11], [-3.67, -17.034, 17.136], [-2.507, -19.307, 17.125], [-7.041, -15.907, 17.131], [-5.889, -18.178, 17.126], [-4.688, -20.492, 17.129], [-3.562, -22.772, 17.032], [-9.299, -17.024, 17.249], [-8.145, -19.341, 17.21], [-6.994, -21.625, 17.209], [-5.75, -23.904, 17.2], [-10.452, -20.479, 17.195], [-9.28, -22.742, 17.205], [-8.125, -25.071, 17.258], [-4.272, -13.011, 18.944], [-5.362, -16.455, 18.944], [-4.191, -18.75, 18.944], [-3.019, -21.046, 18.944], [-7.623, -17.603, 18.944], [-6.452, -19.898, 18.944], [-5.28, -22.194, 18.944], [-6.533, -14.159, 18.944], [-9.884, -18.75, 18.944], [-8.713, -21.046, 18.944], [-7.542, -23.342, 18.944], [-6.37, -25.638, 18.944], [-3.101, -15.307, 18.944], [-9.803, -24.49, 18.944], [-8.632, -26.786, 18.944], [-3.727, -11.289, 20.725], [-4.817, -14.733, 20.725], [-3.646, -17.029, 20.725], [-2.474, -19.324, 20.725], [-7.078, -15.881, 20.725], [-5.907, -18.176, 20.725], [-4.736, -20.472, 20.725], [-3.564, -22.768, 20.725], [-9.339, -17.029, 20.725], [-8.168, -19.324, 20.725], [-6.997, -21.62, 20.725], [-5.825, -23.916, 20.725], [-10.429, -20.472, 20.725], [-9.258, -22.768, 20.725], [-8.086, -25.064, 20.725]]}, "structure_relaxed_by_DFT": {"cell_angstrom": [[-7.873, -6.887, 0.0], [2.424, -10.331, 0.0], [0.0, 0.0, 26.225]], "elements": ["Pt", "Pt", "Pt", "Pt", "Pt", "Pt", "Pt", "Si", "Si", "Si", "Si", "Si", "Si", "Si", "Pt", "Pt", "Pt", "Pt", "Pt", "Pt", "Pt", "Pt", "Pt", "Pt", "Pt", "Pt", "Pt", "Pt", "Si", "Si", "Si", "Si", "Si", "Si", "Si", "Pt", "Pt", "Pt", "Pt", "Pt", "Pt", "Pt", "Pt", "Pt", "Pt", "Pt", "Pt", "Pt", "Pt", "Si", "Si", "Si", "Si", "Si", "Si", "Si", "Pt", "Pt", "Pt", "Pt", "Pt", "Pt", "Pt", "Cu", "Cu", "Cu", "Cu", "Cu", "Cu", "Cu", "Cu", "Cu", "Cu", "Cu", "Cu", "Cu", "Cu", "Cu", "Cu", "Cu", "Cu", "Cu", "Cu", "Cu", "Cu", "Cu", "Cu", "Cu", "Cu", "Cu", "Cu", "Cu", "Cu", "Cu", "Cu", "Cu", "Cu", "Cu", "Cu", "Cu", "Cu", "Cu", "Cu", "Cu", "Cu", "Cu", "Cu", "Cu", "Cu", "Cu", "Cu", "Cu", "Cu", "Cu", "Cu", "Cu", "Cu", "Cu", "Cu", "Cu", "Cu", "Cu", "Cu"], "positions_angstrom": [[-4.211, -11.161, 5.5], [-2.308, -7.718, 5.5], [-6.375, -7.718, 5.5], [-0.405, -4.274, 5.5], [-4.472, -4.274, 5.5], [-0.144, -11.161, 5.5], [1.759, -7.718, 5.5], [-6.214, -12.301, 6.004], [-4.311, -8.858, 6.004], [-0.505, -1.97, 6.004], [-2.408, -5.414, 6.004], [-4.051, -15.745, 6.004], [-2.147, -12.301, 6.004], [-0.244, -8.858, 6.004], [-4.113, -13.462, 6.941], [-2.21, -10.019, 6.941], [-6.277, -10.019, 6.941], [-0.307, -6.575, 6.941], [-4.374, -6.575, 6.941], [-2.471, -3.131, 6.941], [1.857, -10.019, 6.941], [-6.147, -12.338, 8.523], [-4.243, -8.895, 8.523], [-0.437, -2.007, 8.523], [-2.34, -5.451, 8.523], [-3.983, -15.782, 8.523], [-2.08, -12.338, 8.523], [-0.176, -8.895, 8.523], [-4.067, -13.487, 9.353], [-2.164, -10.043, 9.353], [-6.231, -10.043, 9.353], [-0.26, -6.599, 9.353], [-4.328, -6.599, 9.353], [-2.424, -3.156, 9.353], [1.903, -10.043, 9.353], [-4.152, -11.184, 10.19], [-2.246, -7.756, 10.194], [-6.311, -7.755, 10.178], [-0.348, -4.311, 10.181], [-4.418, -4.309, 10.194], [-0.11, -11.184, 10.17], [1.806, -7.736, 10.166], [-4.049, -13.5, 11.748], [-2.147, -10.056, 11.8], [-6.198, -10.083, 11.761], [-0.224, -6.626, 11.772], [-4.268, -6.64, 11.764], [-2.385, -3.169, 11.742], [1.922, -10.058, 11.713], [-4.099, -11.232, 12.786], [-2.187, -7.798, 12.816], [-6.271, -7.784, 12.691], [-0.279, -4.305, 12.734], [-4.346, -4.377, 12.76], [-0.073, -11.225, 12.687], [-5.995, -14.666, 12.694], [-6.1, -12.379, 13.364], [-4.254, -8.919, 13.364], [-0.418, -1.981, 13.279], [-2.269, -5.453, 13.289], [-3.955, -15.832, 13.234], [-2.047, -12.422, 13.288], [-0.078, -8.935, 13.328], [-4.196, -12.998, 15.146], [-5.4, -16.487, 15.242], [-4.129, -18.725, 15.168], [-2.949, -21.002, 15.197], [-7.627, -17.692, 15.174], [-6.473, -19.969, 15.491], [-5.378, -22.184, 15.211], [-6.559, -14.228, 15.164], [-9.873, -18.698, 15.604], [-8.749, -21.021, 15.172], [-7.539, -23.39, 15.579], [-6.442, -25.602, 15.511], [-3.065, -15.272, 15.436], [-9.77, -24.42, 15.294], [-8.56, -26.802, 15.468], [-3.791, -11.295, 17.111], [-4.849, -14.711, 17.027], [-3.666, -17.034, 17.047], [-2.506, -19.306, 17.03], [-7.045, -15.904, 17.034], [-5.882, -18.178, 17.04], [-4.686, -20.497, 17.047], [-3.557, -22.775, 16.933], [-9.293, -17.017, 17.161], [-8.144, -19.337, 17.12], [-6.992, -21.629, 17.121], [-5.751, -23.907, 17.117], [-10.446, -20.477, 17.103], [-9.277, -22.742, 17.116], [-8.125, -25.07, 17.17], [-4.27, -13.012, 18.829], [-5.359, -16.455, 18.829], [-4.188, -18.751, 18.829], [-3.017, -21.047, 18.829], [-7.62, -17.603, 18.829], [-6.449, -19.899, 18.829], [-5.278, -22.194, 18.829], [-6.531, -14.159, 18.829], [-9.882, -18.751, 18.829], [-8.71, -21.047, 18.829], [-7.539, -23.342, 18.829], [-6.368, -25.638, 18.829], [-3.098, -15.307, 18.829], [-9.8, -24.49, 18.829], [-8.629, -26.786, 18.829], [-3.724, -11.29, 20.609], [-4.814, -14.733, 20.609], [-3.643, -17.029, 20.609], [-2.472, -19.325, 20.609], [-7.076, -15.881, 20.609], [-5.904, -18.177, 20.609], [-4.733, -20.473, 20.609], [-3.562, -22.768, 20.609], [-9.337, -17.029, 20.609], [-8.165, -19.325, 20.609], [-6.994, -21.62, 20.609], [-5.823, -23.916, 20.609], [-10.427, -20.473, 20.609], [-9.255, -22.768, 20.609], [-8.084, -25.064, 20.609]]}, "run_times": ["search of a film's placings with PET-MAD (123 atoms): 55 s on 16 vCPUs (AMD EPYC).", "r²SCAN+rVV10 relaxation of a slab, 5 runs (60 to 123 atoms): 79 to 639 s each on 16 vCPUs (AMD EPYC, Intel Xeon)."]}